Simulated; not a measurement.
{"formula": "Zr2TlC", "space_group": "P6_3/mmc", "property": "Seebeck coefficient against doping and temperature", "of": {"carriers": "holes"}, "method": {"name": "Boltzmann equation at a constant relaxation time, on HSE06's bands with spin–orbit coupling, as our own script fitted them to its levels and r²SCAN's", "program": "The DFT code and BoltzTraP2 26.3.1", "known_error": "In our tests on five undoped semimetals at 300 K, it had the wrong sign in two, and missed the measured coefficients by 8 to 79 μV/K, while it gave another, Fe₂VAl, a false gap of about 1 eV. In later tests with the DFT code on ScAs and WSi₂, whose bands overlap by over 1 eV, it had the right signs, and missed their small coefficients by up to 7 μV/K. Our only test on a doped crystal whose bands overlap by over 0.1 eV in r²SCAN was Cu₃SbSe₄, which is really a semiconductor, and there it missed measured coefficients by up to 370 μV/K. Our checks add no k-points between the lines that a note describes, so a value can occasionally be off by several times what they show, above all where many bands cross near an edge, as in a supercell."}, "notes": ["Each mass is that of one parabolic band with as many holes and the same conductivity or Seebeck coefficient. Those are of the holes alone, and count the undoped crystal's own among them. The Seebeck mass is null where no such band was found.", "The values without an axis are for grains of all orientations side by side.", "While one sign of carrier conducts, the coefficient depends on how the relaxation time changes with energy, and not on its length. The second set of values has scattering in proportion to the density of states, which in doped crystals missed measurements by more, nearly always falling short, and sometimes had the wrong sign. Among undoped semimetals it had the measured sign in CoSi, NbP, NbAs, TaAs and ScAs, but on r²SCAN's bands not in Fe₂VAl.", "Doping only moves the Fermi level in the static crystal's bands, which is crude at 10²¹ per cm³. Phonon drag and polarons are left out, and whether the crystal can be so doped or so heated isn't calculated."], "caution": "Some of these results are doubtful; see the notes after them.", "values": {"net_doping_per_cm3": [1e+18, 1e+19, 1e+20, 1e+21], "seebeck_coefficient_microvolt_per_K": {"300 K": [7, 7, 7, 5], "600 K": [10, 10, 10, 8], "900 K": [13, 13, 13, 11]}, "seebeck_coefficient_with_scattering_by_density_of_states_microvolt_per_K": {"300 K": [-16, -17, -17, -20], "600 K": [-22, -22, -23, -28], "900 K": [-22, -22, -23, -29]}, "seebeck_coefficient_by_axis_microvolt_per_K": {"a": {"300 K": [6, 6, 6, 5], "600 K": [10, 10, 10, 9], "900 K": [14, 14, 14, 13]}, "c": {"300 K": [14, 14, 14, 1], "600 K": [5, 5, 5, -2], "900 K": [-5, -5, -5, -7]}}, "conductivity_over_relaxation_time_1e18_per_ohm_m_s": {"300 K": [340, 340, 340, 360], "600 K": [330, 340, 340, 350], "900 K": [330, 330, 330, 340]}, "conductivity_over_relaxation_time_by_axis_1e18_per_ohm_m_s": {"a": {"300 K": [470, 470, 480, 500], "600 K": [470, 470, 470, 490], "900 K": [460, 470, 470, 480]}, "c": {"300 K": [65, 65, 66, 71], "600 K": [64, 64, 65, 66], "900 K": [64, 64, 64, 64]}}, "undoped_seebeck_coefficient_microvolt_per_K": {"300 K": 7, "600 K": 10, "900 K": 13}, "undoped_seebeck_coefficient_with_scattering_by_density_of_states_microvolt_per_K": {"300 K": -16, "600 K": -22, "900 K": -22}, "undoped_seebeck_coefficient_by_axis_microvolt_per_K": {"a": {"300 K": 6, "600 K": 10, "900 K": 14}, "c": {"300 K": 14, "600 K": 5, "900 K": -5}}, "undoped_conductivity_over_relaxation_time_1e18_per_ohm_m_s": {"300 K": 340, "600 K": 330, "900 K": 330}, "undoped_conductivity_over_relaxation_time_by_axis_1e18_per_ohm_m_s": {"a": {"300 K": 470, "600 K": 470, "900 K": 460}, "c": {"300 K": 65, "600 K": 64, "900 K": 64}}, "undoped_carriers_of_each_sign_per_cm3": {"300 K": 7.5e+21, "600 K": 7.5e+21, "900 K": 7.5e+21}, "fermi_level_below_the_valence_band_top_eV": {"300 K": [1.16, 1.16, 1.16, 1.22], "600 K": [1.15, 1.15, 1.15, 1.21], "900 K": [1.13, 1.13, 1.14, 1.2]}, "conductivity_mass_in_electron_masses": {"300 K": [1.0, 1.0, 1.1, 1.1], "600 K": [1.1, 1.1, 1.1, 1.1], "900 K": [1.1, 1.1, 1.1, 1.1]}, "seebeck_mass_in_electron_masses": {"300 K": [0.6, 0.59, 0.56, null], "600 K": [0.54, 0.54, 0.51, null], "900 K": [0.57, 0.57, 0.56, 0.45]}, "highest_power_factor_over_relaxation_time_1e10_W_per_m_K2_s": {"300 K": 1.5, "600 K": 3.4, "900 K": 5.7}, "doping_at_that_power_factor_per_cm3": {"300 K": 6e+19, "600 K": 1e+17, "900 K": 1e+17}, "seebeck_coefficient_at_that_power_factor_microvolt_per_K": {"300 K": 7, "600 K": 10, "900 K": 13}, "overlap_of_these_bands_eV": 2.25}, "structure": {"cell": {"a": 3.38, "c": 14.995}, "sites": [["Zr", "4f", "1/3", "2/3", 0.5819], ["Tl", "2c", "1/3", "2/3", 0.25], ["C", "2a", 0, 0, 0]], "relaxed_in": "r²SCAN", "starting_structure": "a calculated one from the Materials Project"}, "ground_state": {"method": "r²SCAN", "program": "dft", "energy_above_hull_meV_per_atom": 0, "magnetic_order": "none"}, "notes_on_the_results": {"notes": ["The bands are r²SCAN's, corrected by a fit to HSE06's own levels at 54 k-points. Near the edges the fit misses a point that is left out of it by about 14 meV, on average.", "The bands have an overlap of 2.25 eV, against an overlap of 1.91 eV in r²SCAN with spin–orbit coupling. A narrow gap or an overlap can change much with the method, and these results with it. HSE06 was made self-consistent on a thin k-mesh, which can widen a narrow gap by about 0.05 eV.", "The sums count the calculated bands' states within 1.2 eV of the band edges, with BoltzTraP2's limit on the Fermi function's argument (fd._FD_XMAX) set to 60. For the second set, our script finds the mean squared velocity at each energy in bins of 0.005 meV, on up to eight randomly shifted k-meshes.", "BoltzTraP2 interpolated the bands from 2,041 k-points that symmetry leaves distinct, and misses further points in and around the overlap by about 8 meV. The crystal's lattice planes lie up to 15.0 Å apart, so each k-point near a band edge was put on a line of 12 across the zone, at right angles to those planes. As a check, the sums were repeated with lines of half as many, and with a Fourier series that is smoother from one line to the next, and on a coarser mesh of the interpolated bands, each time with other random shifts. That changes the given tables of Seebeck coefficients and conductivities by 1% or less, with a coefficient's size taken as at least 86 μV/K and at most 500.", "If the real crystal has a gap, even HSE06 may leave it too narrow or closed, since the structure was relaxed without one, which can move the bonds that set it.", "The undoped crystal's own electrons and holes change the coefficient by 10 μV/K or more up to 10²¹ per cm³ at 300 K, up to 10²¹ at 600 K and up to 10²¹ at 900 K, and the second set's often at heavier doping and lower temperature too. Those values hang on the overlap, and on giving electrons and holes the same relaxation time.", "The undoped values hang on the overlap, and the coefficient above all on the assumption that electrons and holes have the same relaxation time. At 300, 600 and 900 K the two sets disagree even in its sign, so the bands alone don't settle it.", "The highest power factor is sought among the dopings of 10¹⁷ to 10²¹ per cm³ that give the coefficient the carriers' own sign, and leave the Fermi level within 0.5 eV of the overlap. At 600 and 900 K it is still rising at one of those limits. At 300, 600 and 900 K its coefficient is under 100 μV/K in size, so the carriers' own conduction of heat would leave a poor thermoelectric."]}, "run_times": {"this_property": ["r²SCAN+SOC single point with band energies, 11 runs (8 atoms, 432 k-points): from 8 s (bands at 3 k-points) to 24 s (bands at 126 k-points) on 16 vCPUs (AMD EPYC), summing to 2.9 min.", "Gaussian-process model of a hybrid's correction to the bands, 4 runs: 1 to 2 s each on 4 vCPUs (Intel Xeon), summing to 5 s.", "HSE06+SOC single point with band energies, 3 runs (8 atoms, 54 k-points, light settings): from 69 s (bands at 12 k-points) to 1.7 min (bands at 18 k-points) on 16 vCPUs (AMD EPYC), summing to 4.2 min.", "r²SCAN+SOC single point with band energies, 9 runs (8 atoms, 432 k-points): from 21 s (bands at 147 k-points) to 61 s (bands at 148 k-points) on 16 vCPUs (Intel Xeon), summing to 6.0 min.", "BoltzTraP2, band interpolation and Boltzmann transport, 4 runs (8 atoms, 11 bands): from 1.9 min to 5.3 min (both of those: 2,041 irreducible k-points) on 4 vCPUs (AMD EPYC), summing to 14 min.", "Together these used 4.4 vCPU-hours."]}}